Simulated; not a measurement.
{"material": "Au₅Sn with Pt on 8 of 20 Au sites and In on 1 of 4 Sn sites", "family": "alloyed compounds of solder joints and wire bonds", "design": {"compound": "Au5Sn", "pad_additive": "Pt", "pad_percent": 40, "solder_additive": "In", "solder_percent": 10}, "formula": "Au12Pt8Sn3In", "started_from": "a measured structure of the plain compound (Osada et al., Transactions of the Japan Institute of Metals, 1974; Crystallography Open Database 1510571)", "space_group_of_that_start": "R32", "method": "r²SCAN, at 0 K, with the cell and atoms relaxed and without spin–orbit coupling", "check_against_measurements": {"summary": "For plain compounds the change of volume passed its check against diffraction, where differences between two missed by 1.6 percentage points (root mean square, 106 crystals), or 2.1 for those of Fe and Co (19). So did an additive's effect on it in alloys without Fe or Co, missing by 0.8 in 10 series. The heat was compared with calorimetry on 52 crystals, and on 11 additions, whose effects it missed by 3.7 kJ for each mole of atoms, against a bar of 2.5, and the energy above rivals is unchecked.", "properties": {"change of volume": {"bar": "missed, with an error in an additive's effect of 1.01 percentage points in alloys with Fe or Co, the only ones that missed, against a bar of 1 and 1.7 for predicting no change", "least_change_taken_as_resolved": "2.2 percentage points"}, "heat of reaction": {"bar": "missed, with an error in a change of 11 kJ for each mole of atoms, against a bar of 8 and 27 for predicting no change", "least_change_taken_as_resolved": "11.1 kJ/mol of atoms"}}}, "warnings": "The compound is in the lowest of the ordered structures that were tried, which isn't always the one that is known, and it may form only when hot or under pressure. Most measured compounds of Cu, Ni, Fe and Co give out more heat than is calculated, so a positive heat needn't mean that one doesn't form. The rivals are the elements and a list of binary compounds, calculated in the same way, with no solid solutions or ternary compounds. Phonons aren't tested.", "volume_change_on_forming_from_the_solid_elements_percent": -5.33, "heat_of_formation_kJ_per_mole_of_atoms": -11.69, "energy_above_its_rivals_kJ_per_mole_of_atoms": 12.87, "rivals_lowest_mixture_by_shares_of_the_atoms": {"Au": 0.5, "Pt3In": 0.167, "Pt3Sn": 0.167, "PtSn": 0.167}, "largest_move_of_an_atom_on_relaxing_angstrom": 0.35, "largest_strain_of_the_cells_shape_percent": 4.2, "passes_the_test_of_stability": false, "test_of_stability": "On relaxing, no atom moves by over 0.6 Å and the cell's shape strains by at most 12%. The crystal also lies at most 5 kJ for each mole of atoms above its rivals, or, if the compound without additives already lies above its own rivals, at most 5 kJ more than that.", "volume_cubic_angstrom_per_atom": 17.426, "density_g_per_cm3": 17.451, "structure_before_relaxing": {"cell_angstrom": [[7.5174, 0.0, 0.0], [0.7256, 7.4823, 0.0], [3.3959, 3.0825, 7.4533]], "symbols": ["Au", "Pt", "Au", "Au", "Au", "In", "Pt", "Pt", "Au", "Au", "Au", "Sn", "Pt", "Au", "Au", "Pt", "Au", "Sn", "Pt", "Pt", "Au", "Au", "Pt", "Sn"], "fractional_positions": [[0.25395, 0.25395, 0.8307], [0.24605, 0.24605, 0.1693], [0.58685, 0.41315, 0.5], [0.33157, 0.66842, 0.66315], [0.58158, 0.41842, 0.83685], [0.75, 0.75, 0.5], [0.75395, 0.75395, 0.8307], [0.74605, 0.74605, 0.1693], [0.08685, 0.91315, 0.5], [0.83157, 0.16842, 0.66315], [0.08158, 0.91842, 0.83685], [0.25, 0.25, 0.5], [0.50395, 0.00395, 0.3307], [0.49605, 0.99605, 0.6693], [0.83685, 0.16315, -0.0], [0.58158, 0.41842, 0.16315], [0.83157, 0.16843, 0.33685], [0.0, 0.5, -0.0], [0.00395, 0.50395, 0.3307], [0.99605, 0.49605, 0.6693], [0.33685, 0.66315, -0.0], [0.08158, 0.91842, 0.16315], [0.33158, 0.66842, 0.33685], [0.5, 0.0, -0.0]]}, "structure_after_relaxing": {"cell_angstrom": [[7.7034, 0.097, -0.0259], [0.8404, 7.5173, -0.1907], [3.4952, 2.9458, 7.1478]], "symbols": ["Au", "Pt", "Au", "Au", "Au", "In", "Pt", "Pt", "Au", "Au", "Au", "Sn", "Pt", "Au", "Au", "Pt", "Au", "Sn", "Pt", "Pt", "Au", "Au", "Pt", "Sn"], "fractional_positions": [[0.23609, 0.27692, 0.81619], [0.26254, 0.22514, 0.149], [0.59321, 0.41603, 0.4959], [0.33575, 0.6731, 0.66838], [0.59112, 0.40989, 0.83377], [0.74891, 0.75035, 0.50609], [0.74742, 0.75367, 0.83894], [0.74051, 0.76066, 0.1844], [0.09078, 0.90682, 0.49631], [0.83681, 0.16105, 0.66203], [0.08574, 0.92731, 0.82776], [0.24383, 0.28454, 0.46117], [0.48994, 0.02012, 0.3663], [0.49116, 1.00151, 0.70144], [0.83514, 0.16271, 0.00201], [0.5932, 0.41543, 0.16037], [0.83744, 0.15869, 0.3333], [-0.02633, 0.51798, -0.00767], [0.00128, 0.49346, 0.30334], [0.99045, 0.50444, 0.64462], [0.34062, 0.64669, 0.00996], [0.08572, 0.90135, 0.16558], [0.34538, 0.6588, 0.34222], [0.50333, -0.02667, 0.0386]]}, "additives_sites": "One ordered arrangement, the lowest that the learned potential PET-MAD found on relaxing candidates. It also gave the starting volume.", "run_times": ["search of arrangements with the learned potential PET-MAD (24 atoms): 102 s on 16 vCPUs (AMD EPYC).", "r²SCAN relaxation of the cell (24 atoms): 2,402 s on 16 vCPUs (Intel Xeon).", "r²SCAN relaxation of the cell (24 atoms): 2,369 s on 60 vCPUs (Intel Xeon).", "r²SCAN bands in the DFT code (24 atoms): 147 s on 60 vCPUs (Intel Xeon)."]}